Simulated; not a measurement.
{"formula": "Ir2PdZn8", "space_group": "Immm", "property": "Mössbauer parameters", "of": {"nucleus": "193Ir"}, "method": {"name": "r²SCAN", "program": "dft", "known_error": "These runs use's own PAW data, which differ from the ground state's."}, "notes": ["Spin–orbit coupling is left out, which can move the gradients at and beside Ir. In our tests it moved some heavy elements' by next to nothing, and Bi's in Bi₂Se₃ by over half."], "values": {"sites": {"Ir": {"isomer_shift_mm_per_s": 0.04, "quadrupole_splitting_mm_per_s": 2.56, "Vzz_1e21_V_per_m2": 15.5, "asymmetry": 0.65, "Vzz_axis": "along b"}}}, "structure": {"cell": {"a": 4.143, "b": 6.894, "c": 11.04}, "sites": [["Ir", "4i", 0, 0, 0.2906], ["Pd", "2a", 0, 0, 0], ["Zn", "4h", 0, 0.1835, 0.5], ["Zn", "4j", 0.5, 0, 0.1443], ["Zn", "8l", 0, 0.2969, 0.1483]], "relaxed_in": "r²SCAN", "starting_structure": "a calculated one from the Alexandria database"}, "ground_state": {"method": "r²SCAN", "program": "dft", "energy_above_hull_meV_per_atom": 55, "magnetic_order": "none"}, "notes_on_the_results": {"notes": ["The parameters are for atoms at rest. Velocities are for the γ ray of 73 keV. The splitting has the sign of eQVzz, for the ground level's tabulated quadrupole moment Q of +751 mb (Stone, IAEA, INDC(NDS)-0833, 2021).", "By Löwdin's projections in the DFT code, Ir's d orbitals hold 8.70 electrons, and dxy + dx²−y² − (dxz + dyz)/2 − dz² is −0.06, with z along the axis of Vzz. These counts move charge from anions to cations, so they compare only between sites with like neighbours, and to about 0.03 electron. A positive imbalance makes Vzz more positive, but uneven p orbitals, which aren't counted, often outweigh it.", "The isomer shift is against Ir metal, from the density at the nucleus by a straight line that is fitted to the measured shifts of 7 sites. So few sites make the known error itself unsure, and five of them are complex ions, which we calculated in salts of our own choice."]}, "run_times": {"this_property": ["r²SCAN single point with electric field gradients (11 atoms, 1,215 k-points): 71 s on 4 vCPUs (Intel Xeon).", "r²SCAN single point with electric field gradients on a coarser k-mesh as a check (11 atoms, 576 k-points): 52 s on 4 vCPUs (Intel Xeon).", "r²SCAN single point (11 atoms, 576 k-points): 45 s on 4 vCPUs (AMD EPYC).", "Together these used 11 vCPU-minutes."]}}